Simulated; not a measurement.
{"formula": "BaSb2O6", "space_group": "P-31m", "property": "point defect", "of": {"defect": "N on O's site"}, "method": {"name": "HSE06 supercell at one k-point, with the atoms held where r²SCAN left them after a search in PBEsol, and corrected for its size", "program": "VASP 6.6.1, with our DFT code for the band gap and the permittivities, and pydefect 0.10.1 for the correction", "known_error": "Only two deep acceptors' levels were checked, which were 0.06 and 0.13 eV deeper than measured."}, "notes": ["Charges from +1 to −1 were calculated, in a supercell of 72 atoms whose images lie 10.6 Å apart. There, at one mean-value k-point, away from Γ, VASP relaxed eleven defect structures with PBEsol, and then, with r²SCAN, the best at each charge that the defect held. A relaxation stops, often at its first step in the second functional, once it is predicted to gain under 4 meV more in the first or 8 meV in the second, and that gain is counted. One that runs out of steps may have up to 50 meV left. The size correction (after Kumagai and Oba) uses a static permittivity of 7.7 to 10.1 by axis.", "VASP then ran HSE06 on three of the defect's structures and on the perfect cell, with the atoms held. Those are the states that were stable in r²SCAN or might become so, and the hybrid hasn't tested any other charge. The valence-band top is the perfect cell's highest level, moved by r²SCAN's step from its k-point to the true top, and the gap of 4.8 eV is HSE06's by our DFT code. These values leave out spin–orbit coupling, which hardly changes the ground state's gap.", "Each charge's spin was chosen at a k-point that splits degenerate levels, and in PBEsol unless another came close there, so a higher one may be the true one. Only the nearest neighbours are listed, so longer bonds may be left out.", "The remaining notes are on the crystal's structure and ground state.", "The gap in r²SCAN is typically 20 to 30% too narrow, by our tests."], "caution": "Some of these results are doubtful; see the notes after them.", "structure": {"cell": {"a": 5.323, "c": 5.808}, "sites": [["Ba", "1a", 0, 0, 0], ["Sb", "2d", "1/3", "2/3", 0.5], ["O", "6k", 0.3851, 0, 0.6928]], "relaxed_in": "r²SCAN", "starting_structure": "a measured one from the Crystallography Open Database"}, "values": {"host_band_gap_eV": 4.83, "stable_charges": [1, 0, -1], "transition_levels": [{"charges": "+1/0", "above_valence_band_eV": 1.4, "below_conduction_band_eV": 3.43}, {"charges": "0/-1", "above_valence_band_eV": 3.0, "below_conduction_band_eV": 1.83}]}, "ground_state": {"method": "r²SCAN", "program": "our DFT code", "energy_above_hull_meV_per_atom": 0, "magnetic_order": "none"}, "notes_on_the_results": {"notes": ["As the Fermi level rises through the gap, the defect's charge goes from +1 to 0, then −1. (+1/0) lies 1.40 eV above the valence-band top and 3.43 eV below the conduction-band bottom. (0/−1) lies 3.00 eV above the valence-band top and 1.83 eV below the conduction-band bottom.", "Counting from the valence-band top, the study from r²SCAN's energies, in the same gap, has (+1/0) at 1.43 eV; (0/−1) at 3.00 eV.", "At a charge of −1, it has 2 Sb at 1.98 Å and 1 Ba at 2.65 Å, where O had 2 Sb at 2.00 Å and 1 Ba at 2.72 Å. At a charge of 0, with one unpaired electron and 86% of the atoms' spin on one N, it has 2 Sb at 2.07 Å and 1 Ba at 2.78 Å, where O had 2 Sb at 2.00 Å and 1 Ba at 2.72 Å. At a charge of +1, with two unpaired electrons and 73% of the atoms' spin on one N, it has 2 Sb at 2.13 Å, 1 O at 2.39 Å and 1 Ba at 2.95 Å, where O had 2 Sb at 2.00 Å, 1 O at 2.55 Å and 1 Ba at 2.72 Å.", "HSE06 often makes so wide a gap too narrow, by a few tenths of an eV or, in the widest, by over 2 eV, so levels may lie further from one edge or both than is given, and one just inside the true gap may be missed.", "The remaining notes are on the crystal's structure and ground state.", "Learned potentials relaxed some other structures of this formula and put them higher, and DFT didn't calculate them, so one may still be lower."]}, "run_times": {"this_property": ["Our DFT code, r²SCAN single point (9 atoms, 81 k-points): 6 s on 4 vCPUs (AMD EPYC).", "Our DFT code, HSE06 single point with band energies (9 atoms, 4×4×4 k-mesh, bands at 2 k-points): 26 s on 16 vCPUs (AMD EPYC).", "Our DFT code, r²SCAN single point with band energies (9 atoms, 180 k-points, bands at 4 k-points): 10 s on 4 vCPUs (AMD EPYC).", "Our DFT code, r²SCAN DFPT Γ-point phonons, permittivity and Born charges with their ground state (9 atoms, 81 k-points, further k-points of its own for the field's response): 18 s on 16 vCPUs (AMD EPYC).", "pydefect, finite-size charge corrections, 12 runs: 3 to 4 s each on 4 vCPUs (AMD EPYC), summing to 38 s.", "Its runs, timed or not, include those on the perfect crystal, and the semilocal search for the defect's structures."]}}